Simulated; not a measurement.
{"formula": "Ca2Rh4CuAs3", "space_group": "P-4m2", "property": "Bader charges", "method": {"name": "r²SCAN, with Bader's analysis of the density", "program": "our DFT code", "known_error": "In our tests on over 100 crystals, our DFT code's and VASP's mean charges of an element differed by 0.01 e in the median, and by about 0.3 e at most, in perchlorates, where our DFT code's match a calculation with all the electrons."}, "notes": ["Sites are numbered by element in the order of the structure's list, and are given only where an element's atoms differ by 0.05 e or more.", "A Bader charge is not an oxidation state: in a salt it's usually smaller, and in an alloy it also counts how the atoms share the space.", "Our own script averages the atoms' charges, and gives any maximum of the density on a bond between two like atoms of a non-metal or metalloid to those atoms.", "Electrons between the atoms, as in an electride, count as an atom's unless the density has a maximum there."], "values": {"mean_charges_e": {"Ca": 1.43, "Rh": -0.52, "Cu": 0.06, "As": -0.28}, "charges_of_unlike_sites_e": {"Rh1": -0.34, "Rh2": -0.34, "Rh3": -0.69, "As1": -0.32, "As2": -0.26}, "mean_basin_volumes_Å3": {"Ca": 13.1, "Rh": 19.5, "Cu": 13.5, "As": 18.7}}, "structure": {"cell": {"a": 4.151, "c": 10.086}, "sites": [["Ca", "2g", 0, 0.5, 0.2604], ["Rh", "1a", 0, 0, 0], ["Rh", "1b", 0.5, 0.5, 0], ["Rh", "2g", 0, 0.5, 0.6296], ["Cu", "1c", 0.5, 0.5, 0.5], ["As", "1d", 0, 0, 0.5], ["As", "2g", 0, 0.5, 0.864]], "relaxed_in": "r²SCAN", "starting_structure": "a calculated one from the Alexandria database"}, "ground_state": {"method": "r²SCAN", "program": "our DFT code", "energy_above_hull_meV_per_atom": 35, "magnetic_order": "none"}, "run_times": {"this_property": ["Our DFT code, r²SCAN single point with Bader charges (10 atoms, 486 k-points): 57 s on 4 vCPUs (AMD EPYC)."]}}